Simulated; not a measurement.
{"formula": "CaCuO2", "space_group": "Pnma", "property": "electric field gradients and quadrupole couplings", "method": {"name": "r²SCAN+U (U = 3 eV on Cu)", "program": "dft", "known_error": "In our tests on 74 crystals, none a known magnet or with a U, 83 quadrupole couplings lay typically 10% from the measured ones, but small ones can be far off, and in four salts with nearly degenerate d orbitals Fe's Mössbauer splittings were mostly 1.6 to 3 times too large."}, "notes": ["The gradients are for atoms at rest. Vzz is the tensor's principal value of largest size. A coupling is the size of eQVzz/h, for the isotope's tabulated quadrupole moment Q (Stone, IAEA, INDC(NDS)-0833, 2021). A site's number counts its element's sites in the structure's order.", "The gradients are those of the magnetic state, whose order, uneven filling of the orbitals or slight distortion can give a site a gradient or an asymmetry that the structure's symmetry forbids. Where it makes a site's atoms differ, the largest is given. An NQR line leaves out the hyperfine field of that order, which would split it.", "The remaining notes are on the crystal's structure and ground state.", "In our tests on ten oxides and oxychlorides of divalent Cu, the gap in r²SCAN with a U missed measured ones by 0.4 eV on average, and was from 1.0 too narrow to 0.4 too wide.", "r²SCAN+U can choose the wrong magnetic order, or give one to a crystal that really has none."], "caution": "Some of these results are doubtful; see the notes after them.", "structure": {"cell": {"a": 5.36, "b": 3.245, "c": 10.543}, "sites": [["Ca", "4c", 0.0801, 0.25, 0.1398], ["Cu", "4c", 0.4383, 0.25, 0.8884], ["O", "4c", 0.1741, 0.25, 0.7625], ["O", "4c", 0.228, 0.25, 0.4983]], "relaxed_in": "r²SCAN+U (U = 3 eV on Cu)", "starting_structure": "a calculated one from the Alexandria database"}, "values": {"sites": {"Ca": {"Vzz_1e21_V_per_m2": 1.48, "asymmetry": 0.87, "isotope": "43Ca", "quadrupole_coupling_size_MHz": 1.46, "highest_NQR_line_MHz": 0.287}, "Cu": {"Vzz_1e21_V_per_m2": 13.6, "asymmetry": 0.8, "Vzz_axis": "towards a neighbouring O", "isotope": "63Cu", "quadrupole_coupling_size_MHz": 72.2, "highest_NQR_line_MHz": 39.7}, "O1": {"Vzz_1e21_V_per_m2": 11.0, "asymmetry": 0.24, "isotope": "17O", "quadrupole_coupling_size_MHz": 6.82, "highest_NQR_line_MHz": 2.02}, "O2": {"Vzz_1e21_V_per_m2": 2.46, "asymmetry": 0.46, "isotope": "17O", "quadrupole_coupling_size_MHz": 1.52, "highest_NQR_line_MHz": 0.44}}}, "ground_state": {"method": "r²SCAN+U", "program": "dft", "energy_above_hull_meV_per_atom": 30, "magnetic_order": "antiferromagnetic"}, "notes_on_the_results": {"notes": ["By Löwdin's projections, Cu's d orbitals hold 9.33 electrons, and dxy + dx²−y² − (dxz + dyz)/2 − dz² is +0.53, with z along the axis of Vzz. These counts move charge from anions to cations, so they compare only between sites with like neighbours, and to about 0.03 electron. A positive imbalance makes Vzz more positive, but uneven p orbitals, which aren't counted, often outweigh it.", "Where the asymmetry is near 1, Vzz's sign and axis say little.", "The remaining notes are on the crystal's structure and ground state.", "Another structure of this formula, one from the Materials Project in space group P4/mmm, lies 18 meV per atom below the crystal.", "In rougher runs, whose k-points may differ, another magnetic order lies only 1.0 meV per Cu above the one that is given, and has a gap in r²SCAN+U that is about 0.3 eV wider.", "The electrons with a U may settle in several states, and this is the lowest that a search found in this cell."]}, "run_times": {"this_property": ["r²SCAN+U single point with electric field gradients (16 atoms, 216 k-points, spin-polarised): 25 s on 16 vCPUs (AMD EPYC).", "r²SCAN+U single point (16 atoms, 216 k-points, spin-polarised): 29 s on 16 vCPUs (AMD EPYC).", "Together these used 14 vCPU-minutes."]}}